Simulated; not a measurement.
{"formula": "NbNi9Ga2", "space_group": "P4/mmm", "property": "Bader charges", "method": {"name": "r²SCAN, with Bader's analysis of the density", "program": "our DFT code", "known_error": "In our tests on over 100 crystals, our DFT code's and VASP's mean charges of an element differed by 0.01 e in the median, and by about 0.3 e at most, in perchlorates, where our DFT code's match a calculation with all the electrons."}, "notes": ["Sites are numbered by element in the order of the structure's list, and are given only where an element's atoms differ by 0.05 e or more.", "A Bader charge is not an oxidation state: in a salt it's usually smaller, and in an alloy it also counts how the atoms share the space.", "Our own script averages the atoms' charges, and gives any maximum of the density on a bond between two like atoms of a non-metal or metalloid to those atoms.", "Electrons between the atoms, as in an electride, count as an atom's unless the density has a maximum there."], "caution": "The crystal's structure or ground state is in some doubt; see the notes after the results.", "values": {"mean_charges_e": {"Nb": 1.28, "Ni": -0.24, "Ga": 0.44}, "charges_of_unlike_sites_e": {"Ni1": -0.41, "Ni2": -0.16, "Ni3": -0.15, "Ni4": -0.28}, "mean_basin_volumes_Å3": {"Nb": 11.9, "Ni": 11.4, "Ga": 11.1}}, "structure": {"cell": {"a": 3.589, "c": 10.591}, "sites": [["Nb", "1a", 0, 0, 0], ["Ni", "1c", 0.5, 0.5, 0], ["Ni", "2e", 0, 0.5, 0.5], ["Ni", "2h", 0.5, 0.5, 0.3365], ["Ni", "4i", 0, 0.5, 0.1711], ["Ga", "2g", 0, 0, 0.3385]], "relaxed_in": "r²SCAN", "starting_structure": "a calculated one, made by putting other elements into a structure from the Materials Project or the Crystallography Open Database and relaxing it with the learned potential PET-OMat"}, "ground_state": {"method": "r²SCAN", "program": "our DFT code", "energy_above_hull_meV_per_atom": 0, "magnetic_order": "ferromagnetic", "kind_of_order_is_decided_in_this_method": false}, "notes_on_the_results": {"notes": ["The remaining notes are on the crystal's structure and ground state.", "The magnetic order is undecided, since the lowest states are too close to rank with confidence. DFT often gives a metal weak moments that the real one lacks, so this one's may not be real."]}, "run_times": {"this_property": ["Our DFT code, r²SCAN single point with Bader charges (12 atoms, 784 k-points, spin-polarised): 41 s on 16 vCPUs (AMD EPYC)."]}}